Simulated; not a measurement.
{"formula": "SrF3", "space_group": "P2_1/m", "property": "magnetic ordering temperature, exchange couplings and magnons", "method": {"name": "r²SCAN linear response, with a classical Monte Carlo", "program": "The DFT code and UppASD 6.0.2", "known_error": "Our tests had too few crystals with such spins to give its error."}, "notes": ["The spins are turned slightly, with all the electrons free to relax, and the energy is mapped on E = −Σ J e·e over pairs of unit vectors, so a positive J favours parallel spins.", "The response is on a k-mesh of 105 points, with 172 empty bands and a smearing of 0.05 eV.", "The Curie–Weiss temperature is much rougher than an ordering temperature, and can have the wrong sign where couplings compete.", "An element's sites are numbered as they come in the structure.", "The remaining notes are on the crystal's structure and ground state.", "Where the moments lie on non-metals, the gap in r²SCAN can be far narrower than a hybrid functional's.", "r²SCAN can choose the wrong magnetic order, or give one to a crystal that really has none."], "caution": "Some of these results are doubtful; see the notes after them.", "values": {"neel_temperature_K": null}, "structure": {"cell": {"a": 4.307, "b": 4.158, "c": 6.255, "beta": 94.63}, "sites": [["Sr", "2e", 0.2259, 0.25, 0.2834], ["F", "2e", 0.0874, 0.25, 0.8717], ["F", "2e", 0.5362, 0.25, 0.8744], ["F", "2e", 0.747, 0.25, 0.4673]], "relaxed_in": "r²SCAN", "starting_structure": "a calculated one from the Materials Project"}, "ground_state": {"method": "r²SCAN", "program": "dft", "energy_above_hull_meV_per_atom": 48, "magnetic_order": "antiferromagnetic"}, "notes_on_the_results": {"notes": ["None of the figures below is given as a value, since its spins lie on molecules or small clusters, whose atoms turn together, and the model takes each atom for a spin of its own.", "In this calculation it is an insulator. Its spins are F1 0.39 and F2 0.47 μB, with what they induce around them.", "The chief couplings in meV, each with the first atom's number of such neighbours and how their spins lie: F1–F2 +263.2 (1 at 1.93 Å, parallel), +15.4 (1 at 2.37 Å, opposed), +0.6 (2 at 3.01 Å, opposed), +0.23 (2 at 3.84 Å, parallel); F2–F2 −1.3 (2 at 2.64 Å, opposed), −23.8 (2 at 4.31 Å, opposed); F1–F1 +0.6 (2 at 2.77 Å, parallel), −16.5 (2 at 4.31 Å, opposed), +0.1 (2 at 4.31 Å, opposed), +0.7 (2 at 8.61 Å, parallel), 0.0 (2 at 8.61 Å, opposed).", "All of one atom's couplings add up to: F1 +288, F2 +304 meV. In such a sum each counts as positive where it favours this order. The model fades them out between 7 and 14 Å, and each sum is of the faded ones, though the chief couplings are given whole. In the model, parallel spins lie 31 meV per spin above this order, with the structure held.", "This order isn't quite stable in the model, but cooling it in UppASD finds nothing that is lower by a thousandth of its energy.", "In a classical Monte Carlo (UppASD) it orders at 30 K, against 1150 K in mean field. Its couplings of over a twentieth of the strongest join the spins only into chains. The Monte Carlo's figure then rests on what little holds the order together, and on the shape of the sample that was simulated, so it isn't given as a value. Whether and where the real crystal orders would also depend on quantum fluctuations and on the anisotropy, which is left out. The Curie–Weiss temperature is +886 K for these classical spins.", "Magnons, by UppASD's linear spin-wave theory without anisotropy: their band is 2630 meV wide, and long waves travel at 100 km/s in the fastest direction. The long waves' speed in the slowest direction couldn't be settled. The highest magnons lie above this calculation's gap of about 2.03 eV, though the theory assumes that they lie far below the electrons' own excitations. So their bandwidth may be far too high.", "With the same couplings, quantum spins that all had one S would have mean-field and Curie–Weiss temperatures (S + 1)/S times as large as these classical ones. But the model's moments differ in size, and if the real spins do too, no such factor holds.", "The remaining notes are on the crystal's structure and ground state.", "Learned potentials relaxed some other structures of this formula and put them higher, and DFT didn't calculate them, so one may still be lower."]}, "run_times": {"this_property": ["r²SCAN single point (16 atoms, 80 k-points, spin-polarised, light settings): 6 s on 16 vCPUs (AMD EPYC).", "r²SCAN single point with exchange couplings (16 atoms, 105 k-points, spin-polarised): 3.9 min on 16 vCPUs (AMD EPYC).", "UppASD, classical Heisenberg Monte Carlo temperature scan with the model's ground state and spin waves (8 spins and 1,636 couplings per cell, supercells of some thousands of spins): 40 s on 16 vCPUs (AMD EPYC).", "Together these used 75 vCPU-minutes."]}}